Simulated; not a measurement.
{"formula": "C6H21BN3P", "space_group": "Cc", "property": "electric field gradients and quadrupole couplings", "method": {"name": "r²SCAN+rVV10", "program": "dft", "known_error": "In our tests on 74 crystals, 83 quadrupole couplings of various elements lay typically 10% from the measured ones, and within 25% four times in five, though small ones can be far off."}, "notes": ["The gradients are for atoms at rest. Vzz is the tensor's principal value of largest size. A coupling is the size of eQVzz/h, for the isotope's tabulated quadrupole moment Q (Stone, IAEA, INDC(NDS)-0833, 2021). A site's number counts its element's sites in the structure's order.", "Our tests had no ²H, and no ¹⁴N in a molecule. Where water or a CH₃, NH₃ or NH₄ group turns, a measured coupling is an average, and can be far smaller.", "The remaining notes are on the crystal's structure and ground state.", "In a crystal of molecules, the gap in r²SCAN+rVV10 was typically 35 to 45% narrower than by G₀W₀ in our tests."], "values": {"sites": {"C1": {"Vzz_1e21_V_per_m2": 2.81, "asymmetry": 0.12}, "C2": {"Vzz_1e21_V_per_m2": 2.92, "asymmetry": 0.09}, "C3": {"Vzz_1e21_V_per_m2": 2.87, "asymmetry": 0.12}, "C4": {"Vzz_1e21_V_per_m2": 2.95, "asymmetry": 0.18}, "C5": {"Vzz_1e21_V_per_m2": 2.91, "asymmetry": 0.09}, "C6": {"Vzz_1e21_V_per_m2": 2.71, "asymmetry": 0.11}, "H1": {"Vzz_1e21_V_per_m2": 2.69, "asymmetry": 0.07, "isotope": "2H", "quadrupole_coupling_size_MHz": 0.186, "highest_NQR_line_MHz": 0.143}, "H2": {"Vzz_1e21_V_per_m2": 2.79, "asymmetry": 0.06, "isotope": "2H", "quadrupole_coupling_size_MHz": 0.193, "highest_NQR_line_MHz": 0.147}, "H3": {"Vzz_1e21_V_per_m2": 2.62, "asymmetry": 0.06, "isotope": "2H", "quadrupole_coupling_size_MHz": 0.181, "highest_NQR_line_MHz": 0.139}, "H4": {"Vzz_1e21_V_per_m2": 2.69, "asymmetry": 0.06, "isotope": "2H", "quadrupole_coupling_size_MHz": 0.186, "highest_NQR_line_MHz": 0.142}, "H5": {"Vzz_1e21_V_per_m2": 2.77, "asymmetry": 0.07, "isotope": "2H", "quadrupole_coupling_size_MHz": 0.191, "highest_NQR_line_MHz": 0.147}, "H6": {"Vzz_1e21_V_per_m2": 2.8, "asymmetry": 0.06, "isotope": "2H", "quadrupole_coupling_size_MHz": 0.193, "highest_NQR_line_MHz": 0.148}, "H7": {"Vzz_1e21_V_per_m2": 2.78, "asymmetry": 0.07, "isotope": "2H", "quadrupole_coupling_size_MHz": 0.192, "highest_NQR_line_MHz": 0.147}, "H8": {"Vzz_1e21_V_per_m2": 2.68, "asymmetry": 0.07, "isotope": "2H", "quadrupole_coupling_size_MHz": 0.185, "highest_NQR_line_MHz": 0.142}, "H9": {"Vzz_1e21_V_per_m2": 2.64, "asymmetry": 0.08, "isotope": "2H", "quadrupole_coupling_size_MHz": 0.183, "highest_NQR_line_MHz": 0.14}, "H10": {"Vzz_1e21_V_per_m2": 2.67, "asymmetry": 0.07, "isotope": "2H", "quadrupole_coupling_size_MHz": 0.185, "highest_NQR_line_MHz": 0.142}, "H11": {"Vzz_1e21_V_per_m2": 2.67, "asymmetry": 0.07, "isotope": "2H", "quadrupole_coupling_size_MHz": 0.185, "highest_NQR_line_MHz": 0.142}, "H12": {"Vzz_1e21_V_per_m2": 2.76, "asymmetry": 0.07, "isotope": "2H", "quadrupole_coupling_size_MHz": 0.191, "highest_NQR_line_MHz": 0.147}, "H13": {"Vzz_1e21_V_per_m2": 2.78, "asymmetry": 0.06, "isotope": "2H", "quadrupole_coupling_size_MHz": 0.192, "highest_NQR_line_MHz": 0.147}, "H14": {"Vzz_1e21_V_per_m2": 2.66, "asymmetry": 0.08, "isotope": "2H", "quadrupole_coupling_size_MHz": 0.184, "highest_NQR_line_MHz": 0.141}, "H15": {"Vzz_1e21_V_per_m2": 2.7, "asymmetry": 0.05, "isotope": "2H", "quadrupole_coupling_size_MHz": 0.186, "highest_NQR_line_MHz": 0.142}, "H16": {"Vzz_1e21_V_per_m2": 1.9, "asymmetry": 0.01, "isotope": "2H", "quadrupole_coupling_size_MHz": 0.131, "highest_NQR_line_MHz": 0.099}, "H17": {"Vzz_1e21_V_per_m2": 2.67, "asymmetry": 0.07, "isotope": "2H", "quadrupole_coupling_size_MHz": 0.185, "highest_NQR_line_MHz": 0.142}, "H18": {"Vzz_1e21_V_per_m2": 2.79, "asymmetry": 0.07, "isotope": "2H", "quadrupole_coupling_size_MHz": 0.193, "highest_NQR_line_MHz": 0.148}, "H19": {"Vzz_1e21_V_per_m2": 1.89, "asymmetry": 0.01, "isotope": "2H", "quadrupole_coupling_size_MHz": 0.131, "highest_NQR_line_MHz": 0.098}, "H20": {"Vzz_1e21_V_per_m2": 1.88, "asymmetry": 0.01, "isotope": "2H", "quadrupole_coupling_size_MHz": 0.13, "highest_NQR_line_MHz": 0.098}, "H21": {"Vzz_1e21_V_per_m2": 2.66, "asymmetry": 0.07, "isotope": "2H", "quadrupole_coupling_size_MHz": 0.184, "highest_NQR_line_MHz": 0.141}, "B": {"Vzz_1e21_V_per_m2": 0.87, "asymmetry": 0.08, "Vzz_axis": "towards a neighbouring P", "isotope": "11B", "quadrupole_coupling_size_MHz": 0.85, "highest_NQR_line_MHz": 0.425}, "P": {"Vzz_1e21_V_per_m2": -9.22, "asymmetry": 0.11}, "N1": {"Vzz_1e21_V_per_m2": -10.9, "asymmetry": 0.16, "isotope": "14N", "quadrupole_coupling_size_MHz": 5.41, "highest_NQR_line_MHz": 4.27}, "N2": {"Vzz_1e21_V_per_m2": -11.3, "asymmetry": 0.13, "isotope": "14N", "quadrupole_coupling_size_MHz": 5.58, "highest_NQR_line_MHz": 4.37}, "N3": {"Vzz_1e21_V_per_m2": -10.6, "asymmetry": 0.15, "isotope": "14N", "quadrupole_coupling_size_MHz": 5.24, "highest_NQR_line_MHz": 4.12}}}, "structure": {"cell": {"a": 12.834, "b": 10.785, "c": 7.547, "beta": 98.08}, "sites": [["C", "4a", 0, 0.038, 0], ["C", "4a", 0.0618, 0.276, 0.7391], ["C", "4a", 0.0674, 0.4247, 0.9833], ["C", "4a", 0.2232, 0.1138, 0.3701], ["C", "4a", 0.3025, 0.2034, 0.124], ["C", "4a", 0.3126, 0.4544, 0.4127], ["H", "4a", -0.0002, 0.0529, 0.4358], ["H", "4a", 0.0348, 0.1836, 0.6966], ["H", "4a", 0.035, 0.504, 0.9027], ["H", "4a", 0.0324, 0.3417, 0.633], ["H", "4a", 0.0485, 0.4357, 0.1186], ["H", "4a", 0.0744, 0.0842, 0.9904], ["H", "4a", 0.1528, 0.4248, 0.989], ["H", "4a", 0.1479, 0.277, 0.7559], ["H", "4a", 0.1486, 0.1623, 0.3281], ["H", "4a", 0.2185, 0.0216, 0.308], ["H", "4a", 0.2228, 0.2342, 0.0712], ["H", "4a", 0.2337, 0.1025, 0.5148], ["H", "4a", 0.2478, 0.4032, 0.3371], ["H", "4a", 0.2954, 0.4671, 0.55], ["H", "4a", 0.3189, 0.1179, 0.0545], ["H", "4a", 0.3168, 0.2572, 0.7283], ["H", "4a", 0.3175, 0.454, 0.8525], ["H", "4a", 0.3577, 0.2742, 0.0936], ["H", "4a", 0.3842, 0.0894, 0.7222], ["H", "4a", 0.474, 0.2404, 0.7883], ["H", "4a", 0.4931, 0.4766, 0.6419], ["B", "4a", 0.3945, 0.1999, 0.7008], ["P", "4a", 0.4097, 0.2369, 0.4592], ["N", "4a", 0.0269, 0.3065, 0.9098], ["N", "4a", 0.31, 0.184, 0.3163], ["N", "4a", 0.4121, 0.3896, 0.4089]], "relaxed_in": "r²SCAN+rVV10", "starting_structure": "a measured one from the Crystallography Open Database"}, "ground_state": {"method": "r²SCAN+rVV10", "program": "dft", "energy_above_hull_meV_per_atom": 189, "magnetic_order": "none"}, "notes_on_the_results": {"notes": ["Among the atoms of B, Vzz lies along 2 different directions.", "By Löwdin's projections, B's p orbital along the axis of Vzz holds 0.86 electrons, and the two across it 1.01 each on average. These counts move charge from anions to cations, so they compare only between sites with like neighbours, and to about 0.03 electron. In our tests an imbalance of under 0.2 electron followed the gradient poorly.", "The remaining notes are on the crystal's structure and ground state.", "Its volume ends 7% smaller than in the measured structure from which it began. The calculation leaves out thermal and zero-point expansion."]}, "run_times": {"this_property": ["r²SCAN+rVV10 single point with electric field gradients (64 atoms, 80 k-points): 20 s on 16 vCPUs (AMD EPYC).", "r²SCAN+rVV10 single point (64 atoms, 80 k-points): 38 s on 16 vCPUs (AMD EPYC).", "Together these used 15 vCPU-minutes."]}}